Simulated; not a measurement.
{"formula": "ScPO4", "space_group": "I4_1/amd", "property": "the optical frequencies, with the atoms that move in each", "method": {"name": "lattice dynamics at Γ, starting from the crystal as relaxed in RPBE", "program": "our DFT code", "run_in": "RPBE", "as_run": ["Our DFT code calculated the vibrations at Γ by perturbation theory in RPBE, for the relaxed crystal."], "in_general": "The harmonic frequencies at the zone centre of the primitive cell are calculated in the ground state's own method and magnetic order, for a metal or an insulator. They leave out the longitudinal shift, anharmonicity and the rest of the zone, so they can't show that a crystal is stable. Against 15 or more crystals' measurements, r²SCAN's and HSE06's highest frequency was typically 2 or 3% off, more if soft. Our DFT code gives the force constants, or VASP the forces on displaced atoms, from which our own scripts take them. The scripts impose the crystal's symmetry and the acoustic sum rule, and find the modes."}, "notes": ["Our DFT code calculated the vibrations at Γ by perturbation theory in RPBE, for the relaxed crystal."], "structure": {"origin_choice": 2, "cell": {"a": 6.771, "c": 5.845}, "sites": [["Sc", "4a", 0, 0.75, 0.125], ["P", "4b", 0, 0.25, 0.375], ["O", "16h", 0, 0.0725, 0.2047]], "relaxed_in": "RPBE", "starting_structure": "a measured one from the Crystallography Open Database"}, "values": {"lowest_optical_vibration_at_Γ_in_cm⁻¹": 132, "highest_vibration_at_Γ_without_the_longitudinal_shift_in_cm⁻¹": 1013}, "notes_on_the_results": {"notes": ["Optical vibrations at Γ in cm⁻¹, each with the element that has the largest share of its kinetic energy: 132 (100% O), 181 (×2, 87% O), 212 (90% Sc), 216 (×2, 62% Sc), 217 (×2, 68% Sc), 243 (100% O), 258 (×2, 52% O), 295 (60% Sc), 302 (100% O), 319 (67% O), 325 (×2, 100% O), 405 (100% O), 453 (100% O), 475 (×2, 74% O), 532 (100% O), 552 (×2, 79% O), 604 (61% O), 625 (69% O), 920 (×2, 57% O), 928 (100% O), 949 (100% O), 968 (×2, 59% O), 1005 (54% O), 1013 (61% O). In a polar crystal these are the transverse frequencies.", "Each element's frequency in cm⁻¹, if one of its atoms moved in every primitive cell, all in step, with the other atoms held, as a root mean square over sites and directions: Sc 240, P 692 and O 563. The root mean square of all the frequencies at Γ, with the three acoustic ones as zero, is 549 cm⁻¹."]}, "run_times": {"this_calculation": ["Our DFT code, RPBE DFPT Γ-point phonons with their ground state (12 atoms, 4×4×4 k-mesh): 16 s on 4 vCPUs (AMD EPYC)."]}}